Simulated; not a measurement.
{"material": "amorphous SiO₂/largely crystalline HfO₂ with an oxide layer of 75% B and 25% La", "family": "dipole layers between amorphous silica and largely crystalline hafnia", "design": {"dopant": "B", "codopant": "La", "share": 25}, "added_cations_1e14_per_cm2": {"B": 5.44, "La": 1.81}, "method": "Learned potentials made this structure. NEP89 quenched the two films, and PET-MAD relaxed them, and then, with every mass set to 25 u, melted the middle of the stack at 5000 K, held it at 3200 K for 4.5 ps, cooled it to 1400 K in 9 ps and then to 100 K, and relaxed it. r²SCAN at 500 eV (PAW, Γ point, dipole correction) then relaxed it for up to 12 steps, towards 0.12 eV/Å. Atoms tagged 0 stayed where the potentials put them, and those tagged 2 moved as one body. The undoped stacks' and crystalline oxides' values were calculated beforehand in the DFT code, with the same PAW files. A threshold shift is the vacuum step of a blank, which is the same stack with a layer of HfO₂, less this stack's.", "check_against_measurements": "This method missed its check: for six elements, differences between mean shifts were 0.32 V off, where 0.25 was allowed and predicting no change gives 0.44. That supports a large change's direction, and not its size. The other quantities are unchecked.", "limits": "There is no silicon channel, gate metal or fixed charge, and the layer was put at the interface by hand. The potentials have no explicit long-range electrostatics. PET-MAD's energies favour large dipoles more than r²SCAN's do, so it probably exaggerates differences between layers. The slab's free faces can set its gap. The melt's height is fixed by an assumed volume for each oxide, which the added thickness mostly repeats.", "note": "This is one small glass. Its step scatters from glass to glass by 0.6 to 1.2 V, depending on the layer, so only the mean of many is a prediction. A state's shares are as the DFT code divides it among the atoms, and another division would give other shares.", "zero_of_the_shifts": "The blank only adds HfO₂ to HfO₂, which should shift nothing, yet its vacuum step lies 0.26 ± 0.05 V from that of the stack with no layer, for an unknown cause. So the zero of these shifts is unsure by about that much, and those from the blank were mostly more negative than the measured ones.", "threshold_shift_of_all_cells_V": {"mean": -0.348, "standard_error": 0.078, "cells": 126, "mean_from_the_stack_with_no_layer": -0.085}, "r2SCAN": {"vacuum_step_hafnia_less_silica_eV": -1.672, "slab_gap_eV": 4.051, "highest_filled_state_shares": {"O": 0.94, "Si": 0.0, "Hf": 0.06, "B": 0.0, "La": 0.0}, "lowest_empty_state_shares": {"O": 0.45, "Si": 0.0, "Hf": 0.54, "B": 0.0, "La": 0.01}, "threshold_shift_V": 0.581, "largest_force_left_eV_per_angstrom": 0.1, "dopants": {"B": {"effective_coordination_number": 2.98, "oxygen_bond_angstrom": 1.367, "share_of_its_oxygens_on_Si": 0.59, "share_of_its_oxygens_on_Hf": 0.35}, "La": {"effective_coordination_number": 5.16, "oxygen_bond_angstrom": 2.419, "share_of_its_oxygens_on_Si": 0.5, "share_of_its_oxygens_on_Hf": 0.67}}, "Si_O_Si_bridges": 39, "oxygens_on_one_Si": 18, "O_O_bonds": 0}, "structure_from_the_learned_potentials": {"cell_angstrom": [10.5, 10.5, 29.0], "elements": "O O O Si O O Si Si O O O O O O Si O O Si Si O O O Si O O Si Si Si Si O O O Si Si O O O O O O O O O Si O Si O O O O O O Si Si Si O Si O Si O Si O O Si O Si Si O O O O O O O Hf Hf O O O Hf O O O Hf O Hf Hf O O O O Hf O Hf O O Hf O Hf O Hf O O Hf O Hf O O O O O O Hf O O O O Hf Hf Hf O O O O O Hf O Hf O O O Hf Hf Hf O O Hf O Hf O O O O O O O O B O B O La O O La O B B O O O B O B", "tags": "01010100010011000111100111110000001010000111001100110011100000001111001121211112211112222111111121111222212212222111221122211112121121122122112111111111111111111111", "positions_angstrom": [[1.491, 1.993, 8.836], [2.641, 3.957, 10.564], [9.067, 2.102, 5.33], [6.346, 9.125, 10.848], [9.126, 8.83, 7.488], [4.893, 3.412, 12.277], [10.117, 4.784, 8.212], [3.852, 3.66, 6.499], [1.049, 8.034, 7.555], [5.009, 8.566, 10.171], [8.272, 7.332, 5.488], [5.706, 0.946, 8.057], [7.559, 2.086, 9.781], [0.321, 10.246, 8.484], [5.2, 6.271, 7.114], [8.322, 10.027, 5.293], [3.523, 3.583, 8.06], [0.645, 0.821, 9.6], [3.487, 2.943, 11.603], [0.082, 5.55, 15.089], [7.785, 5.63, 10.859], [2.605, 4.09, 5.587], [10.39, 8.672, 8.491], [1.389, 10.357, 10.768], [9.745, 5.325, 12.551], [9.213, 0.964, 14.659], [7.503, 3.485, 15.223], [9.396, 5.772, 14.074], [1.323, 4.971, 5.962], [8.034, 4.657, 5.684], [4.728, 7.453, 6.108], [4.507, 6.543, 8.561], [7.152, 0.854, 8.808], [3.943, 8.838, 6.404], [2.57, 7.87, 10.139], [4.949, 4.838, 6.41], [10.072, 4.825, 9.822], [9.481, 3.463, 7.508], [6.614, 1.457, 5.612], [8.233, 0.871, 7.59], [0.058, 4.29, 5.222], [7.119, 10.087, 9.81], [10.493, 0.542, 15.581], [3.905, 7.918, 9.22], [1.112, 4.947, 7.59], [1.286, 8.006, 5.942], [8.723, 2.456, 15.097], [3.771, 1.917, 10.302], [4.82, 10.1, 5.977], [6.773, 6.34, 7.375], [9.784, 0.924, 13.176], [10.487, 8.175, 10.026], [9.26, 3.594, 5.891], [5.319, 1.043, 6.467], [2.823, 2.87, 9.322], [5.893, 9.795, 12.272], [4.87, 9.572, 13.508], [9.29, 6.03, 7.573], [9.034, 8.709, 5.864], [0.013, 8.662, 5.214], [8.076, 6.075, 6.491], [2.578, 8.879, 5.554], [1.52, 6.485, 5.465], [8.101, 0.973, 5.967], [7.361, 7.903, 11.092], [1.348, 8.688, 10.807], [9.112, 4.768, 11.161], [9.823, 1.437, 10.261], [3.565, 8.89, 7.983], [4.25, 2.17, 6.071], [4.901, 0.215, 14.624], [9.979, 9.079, 17.49], [6.91, 5.324, 23.08], [7.193, 8.517, 16.078], [4.198, 5.561, 23.179], [6.296, 7.648, 17.828], [4.75, 4.7, 17.914], [1.012, 9.72, 19.63], [7.058, 3.592, 16.759], [4.314, 1.658, 23.219], [8.222, 0.209, 23.221], [3.336, 9.494, 21.004], [7.45, 3.956, 19.824], [3.871, 5.281, 19.601], [7.981, 5.017, 14.726], [6.979, 7.251, 22.393], [1.416, 3.517, 21.61], [5.276, 7.274, 23.612], [10.496, 3.441, 23.199], [2.483, 0.142, 15.733], [5.534, 6.568, 16.207], [1.06, 10.389, 17.255], [5.09, 8.159, 14.309], [3.664, 7.571, 15.961], [0.462, 1.805, 21.062], [6.834, 0.24, 16.874], [9.572, 9.031, 23.014], [6.298, 1.023, 18.996], [6.033, 3.028, 18.423], [7.763, 6.436, 18.217], [9.629, 9.033, 19.462], [8.038, 8.009, 23.786], [8.325, 6.134, 21.248], [9.188, 5.061, 22.773], [5.705, 1.908, 21.786], [3.135, 8.721, 19.109], [2.728, 2.068, 22.137], [4.908, 5.348, 21.364], [10.087, 7.172, 19.436], [2.344, 4.974, 22.616], [2.993, 10.45, 23.378], [8.497, 8.965, 21.304], [6.4, 3.83, 21.631], [2.191, 3.96, 19.687], [8.336, 1.169, 20.938], [8.751, 7.263, 14.194], [10.271, 6.721, 23.259], [4.187, 8.888, 22.849], [1.004, 3.193, 18.193], [6.799, 6.968, 14.576], [4.645, 3.608, 23.694], [5.506, 10.469, 23.339], [8.033, 3.248, 22.678], [4.692, 7.213, 19.039], [10.183, 4.644, 18.112], [8.894, 5.425, 19.457], [4.636, 2.329, 16.974], [9.399, 1.753, 22.556], [4.914, 3.478, 20.013], [0.22, 0.303, 23.166], [6.386, 3.09, 14.104], [4.229, 0.423, 16.567], [6.842, 0.068, 21.713], [3.738, 4.132, 16.262], [2.364, 7.787, 14.442], [2.891, 7.301, 23.075], [1.701, 0.172, 21.646], [7.332, 9.34, 18.761], [1.308, 6.778, 21.867], [5.813, 8.722, 21.446], [2.421, 6.828, 20.107], [0.006, 5.016, 21.124], [0.85, 8.747, 21.982], [4.398, 4.311, 14.429], [2.029, 3.217, 16.579], [0.261, 1.444, 18.182], [2.546, 2.378, 12.751], [2.38, 8.377, 13.246], [8.798, 3.214, 11.406], [8.726, 2.225, 10.48], [1.296, 8.306, 12.392], [0.33, 6.794, 16.902], [6.484, 6.407, 12.712], [2.776, 5.903, 16.549], [1.47, 0.661, 13.53], [4.654, 8.965, 17.213], [7.388, 9.858, 15.924], [5.222, 3.61, 13.591], [2.123, 8.302, 17.327], [3.014, 0.132, 18.266], [8.018, 10.364, 14.862], [7.187, 6.634, 11.571], [3.331, 9.348, 12.885], [6.86, 0.044, 18.265]]}, "structure_after_r2SCAN": {"cell_angstrom": [10.5, 10.5, 29.0], "elements": "O O O Si O O Si Si O O O O O O Si O O Si Si O O O Si O O Si Si Si Si O O O Si Si O O O O O O O O O Si O Si O O O O O O Si Si Si O Si O Si O Si O O Si O Si Si O O O O O O O Hf Hf O O O Hf O O O Hf O Hf Hf O O O O Hf O Hf O O Hf O Hf O Hf O O Hf O Hf O O O O O O Hf O O O O Hf Hf Hf O O O O O Hf O Hf O O O Hf Hf Hf O O Hf O Hf O O O O O O O O B O B O La O O La O B B O O O B O B", "tags": "01010100010011000111100111110000001010000111001100110011100000001111001121211112211112222111111121111222212212222111221122211112121121122122112111111111111111111111", "positions_angstrom": [[1.491, 1.993, 8.836], [2.701, 3.928, 10.569], [9.067, 2.102, 5.33], [6.415, 9.013, 10.728], [9.126, 8.83, 7.488], [5.156, 3.498, 11.991], [10.117, 4.784, 8.212], [3.852, 3.66, 6.499], [1.049, 8.034, 7.555], [4.998, 8.575, 10.145], [8.272, 7.332, 5.488], [5.706, 0.946, 8.057], [7.559, 2.07, 9.806], [0.353, 10.235, 8.449], [5.2, 6.271, 7.114], [8.322, 10.027, 5.293], [3.523, 3.583, 8.06], [0.664, 0.797, 9.577], [3.691, 2.969, 11.52], [0.286, 5.04, 14.934], [7.883, 5.482, 10.667], [2.605, 4.09, 5.587], [10.39, 8.672, 8.491], [1.462, 10.351, 10.719], [9.853, 5.324, 12.418], [9.462, 0.668, 14.438], [7.656, 3.149, 14.938], [9.577, 5.432, 14.007], [1.323, 4.971, 5.962], [8.034, 4.657, 5.684], [4.728, 7.453, 6.108], [4.507, 6.543, 8.561], [7.152, 0.854, 8.808], [3.943, 8.838, 6.404], [2.566, 7.839, 10.132], [4.949, 4.838, 6.41], [10.192, 4.734, 9.804], [9.481, 3.463, 7.508], [6.614, 1.457, 5.612], [8.233, 0.871, 7.59], [0.058, 4.29, 5.222], [7.148, 10.066, 9.768], [10.716, 0.335, 15.419], [3.895, 7.912, 9.21], [1.112, 4.947, 7.59], [1.286, 8.006, 5.942], [8.876, 2.128, 14.846], [3.822, 1.893, 10.24], [4.82, 10.1, 5.977], [6.773, 6.34, 7.375], [10.121, 0.698, 12.992], [10.487, 8.196, 10.031], [9.26, 3.594, 5.891], [5.319, 1.043, 6.467], [2.829, 2.852, 9.311], [6.074, 9.534, 12.235], [5.016, 9.279, 13.43], [9.29, 6.03, 7.573], [9.034, 8.709, 5.864], [0.013, 8.662, 5.214], [8.076, 6.075, 6.491], [2.578, 8.879, 5.554], [1.52, 6.485, 5.465], [8.101, 0.973, 5.967], [7.412, 7.759, 10.711], [1.362, 8.691, 10.793], [9.203, 4.673, 11.095], [9.808, 1.357, 10.201], [3.565, 8.89, 7.983], [4.25, 2.17, 6.071], [5.117, -0.115, 14.571], [10.096, 8.929, 17.252], [7.018, 5.028, 22.774], [7.288, 8.291, 15.856], [4.306, 5.265, 22.874], [6.466, 7.406, 17.649], [4.938, 4.415, 17.636], [1.071, 9.571, 19.369], [7.221, 3.331, 16.466], [4.423, 1.362, 22.914], [8.33, -0.087, 22.916], [3.443, 9.186, 20.728], [7.593, 3.696, 19.512], [4.002, 4.967, 19.3], [8.116, 4.667, 14.415], [7.088, 6.955, 22.088], [1.524, 3.221, 21.305], [5.384, 6.978, 23.307], [10.604, 3.145, 22.893], [2.689, -0.107, 15.631], [5.698, 6.324, 16.082], [1.242, 10.199, 17.144], [5.181, 7.822, 14.151], [3.796, 7.324, 15.791], [0.558, 1.519, 20.807], [7.159, 0.025, 16.62], [9.68, 8.736, 22.709], [6.332, 0.726, 18.664], [6.199, 2.768, 18.138], [7.986, 6.227, 17.924], [9.737, 8.782, 19.212], [8.146, 7.713, 23.481], [8.433, 5.838, 20.943], [9.296, 4.765, 22.468], [5.813, 1.612, 21.481], [3.348, 8.369, 18.873], [2.837, 1.772, 21.832], [5.016, 5.052, 21.059], [10.254, 6.932, 19.177], [2.452, 4.678, 22.311], [3.101, 10.154, 23.073], [8.605, 8.669, 20.999], [6.508, 3.534, 21.326], [2.314, 3.707, 19.33], [8.442, 0.86, 20.612], [9.024, 6.901, 14.486], [10.379, 6.425, 22.954], [4.296, 8.592, 22.543], [1.27, 3.139, 17.667], [6.965, 6.668, 14.494], [4.753, 3.312, 23.388], [5.614, 10.173, 23.034], [8.141, 2.952, 22.372], [4.879, 6.881, 18.82], [10.377, 4.524, 17.754], [9.084, 5.16, 19.156], [4.845, 2.108, 16.646], [9.507, 1.457, 22.251], [5.044, 3.171, 19.71], [0.328, 0.007, 22.861], [6.533, 2.757, 13.811], [4.416, 0.18, 16.486], [6.95, -0.228, 21.408], [4.062, 3.936, 15.896], [2.422, 7.586, 14.335], [2.999, 7.005, 22.769], [1.81, -0.124, 21.34], [7.495, 9.112, 18.533], [1.416, 6.483, 21.562], [5.921, 8.426, 21.14], [2.572, 6.549, 19.828], [0.121, 4.727, 20.811], [0.958, 8.452, 21.677], [4.961, 4.461, 14.18], [2.36, 2.969, 16.076], [0.596, 1.403, 17.909], [2.973, 2.439, 12.837], [2.434, 8.271, 13.19], [8.892, 3.135, 11.42], [8.748, 2.161, 10.478], [1.322, 8.321, 12.378], [0.346, 6.673, 16.532], [6.839, 6.423, 12.57], [2.99, 5.616, 16.332], [1.801, 0.687, 13.505], [4.814, 8.688, 17.08], [7.628, 9.6, 15.678], [5.546, 3.574, 13.301], [2.26, 8.028, 17.145], [3.202, -0.148, 18.136], [8.308, 10.016, 14.602], [7.357, 6.552, 11.331], [3.448, 9.185, 12.841], [7.038, -0.203, 17.988]]}, "run_times": ["melt and quench of 2 cells with the learned potential PET-MAD, 64 runs (164 atoms): 2,804 to 8,060 s each on 4 vCPUs (AMD EPYC, Intel Xeon).", "r²SCAN relaxation, 128 runs (164 atoms): 140 to 1,223 s each on 16 vCPUs (AMD EPYC, Intel Xeon).", "HSE06 single point, 4 runs (164 atoms): 433 to 554 s each on 16 vCPUs (AMD EPYC)."]}